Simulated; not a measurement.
{"formula": "Hf2Co17", "space_group": "R-3m", "property": "magnetic ground state among collinear orders", "method": {"name": "r²SCAN", "program": "dft", "known_error": "On metals of V to Ni other than oxides and halides in our tests, it told rightly whether a magnet has a net moment or is an antiferromagnet in 82 of 96, made strong magnets' net moments 14% too large on average, and gave moments to 13 of 22 that have no magnetic order. Its competing phases and elements may have used any of our builds. Put on one zero, their energies agreed within 0.13 meV per atom in nine of ten, but about one magnetic run in fifty ended in another state."}, "notes": ["The moments are spins alone, and a site's is that within a sphere whose radius is about 0.4 of its atom's shortest bond.", "A label such as Co1 counts that element's sites, in the structure's order.", "The values with spin–orbit coupling rest on a further run, with no atom moved and the spins started along c. All the others leave it out.", "Moments that are too large can reverse the polarisation's sign, as they do in iron.", "r²SCAN puts the magnetic metals Cr, Fe and Co too low in energy beside many of their compounds, so one that has been made can seem unstable, most of all where that element is among its competing phases.", "In our tests r²SCAN made most magnetic metals' net moments too large, a few by over half. A weak moment can be several times too large, and even a large one may not be real."], "caution": "Some of these results are doubtful; see the notes after them.", "structure": {"cell": {"a": 8.095, "c": 12.004}, "sites": [["Hf", "6c", 0, 0, 0.3405], ["Co", "6c", 0, 0, 0.0959], ["Co", "9d", 0.5, 0, 0.5], ["Co", "18f", 0.3033, 0, 0], ["Co", "18h", 0.1654, 0.8346, 0.4883]], "relaxed_in": "r²SCAN", "starting_structure": "a calculated one from the Alexandria database"}, "values": {"magnetic_order": "ferromagnetic", "kind_of_order_is_decided_in_this_method": true, "net_moment_μB_per_formula_unit": 27.58, "magnetisation_T": 1.42, "site_moments_μB": {"Hf": -0.4, "Co1": 1.91, "Co2": 1.86, "Co3": 1.81, "Co4": 1.83}, "spin_polarisation_at_fermi_level_percent": -50, "with_spin_orbit": {"sizes_of_spin_moments_μB": {"Hf": 0.4, "Co": 1.84}, "net_spin_moment_μB_per_formula_unit": 27.63}, "without_it_on_the_same_k_points": {"sizes_of_spin_moments_μB": {"Hf": 0.4, "Co": 1.84}, "net_spin_moment_μB_per_formula_unit": 27.64}, "list_of_orders": [{"order": "parallel spins", "energy_meV_per_magnetic_atom": 0}, {"order": "spins opposed in none of the Co1–Co1 pairs at 2.30 Å, none of the Co2–Co4 pairs at 2.35 Å, all of the Co2–Co3 pairs at 2.36 Å and none of the Co1–Co2 pairs at 2.49 Å", "energy_meV_per_magnetic_atom": 200}, {"order": "spins opposed in all of the Co1–Co1 pairs at 2.30 Å, none of the Co2–Co4 pairs at 2.35 Å, half of the Co2–Co3 pairs at 2.36 Å and none of the Co1–Co2 pairs at 2.49 Å", "energy_meV_per_magnetic_atom": 202}]}, "ground_state": {"method": "r²SCAN", "program": "dft", "energy_above_hull_meV_per_atom": 39}, "notes_on_the_results": {"notes": ["By their coarse meshes of k-points, the list's energies can be several meV off.", "The polarisation is averaged over about 0.1 eV, and is negative since it favours the minority spin.", "The opposed moments on Hf are too small to count in the order's name, and over 0.5 μB they would make it ferrimagnetic.", "This is the lowest state found from 15 collinear starts. The list's distances and energies, per Co, are from rougher runs with fewer k-points, on the structure relaxed from parallel spins. With the two compared states relaxed and with the full k-points, the best other state (spins opposed in all of the Co1–Co1 pairs at 2.30 Å, none of Co2–Co4 at 2.35 Å, half of Co2–Co3 at 2.36 Å and none of Co1–Co2 at 2.49 Å) lies 182 meV per Co higher. The list leaves out further states, from +215 up."]}}